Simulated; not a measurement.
{"formula": "MgInF3", "space_group": "C2/m", "property": "Bader charges", "method": {"name": "r²SCAN+rVV10, with Bader's analysis of the density", "program": "our DFT code", "known_error": "In our tests on over 100 crystals, our DFT code's and VASP's mean charges of an element differed by 0.01 e in the median, and by about 0.3 e at most, in perchlorates, where our DFT code's match a calculation with all the electrons."}, "notes": ["A Bader charge is not an oxidation state: in a salt it's usually smaller, and in an alloy it also counts how the atoms share the space.", "Our own script averages the atoms' charges, and gives any maximum of the density on a bond between two like atoms of a non-metal or metalloid to those atoms.", "The remaining notes are on the crystal's structure and ground state.", "The gap of a halide in r²SCAN+rVV10 is typically 25 to 35% too narrow, by our tests."], "values": {"mean_charges_e": {"Mg": 1.79, "In": 0.86, "F": -0.88}, "mean_basin_volumes_Å3": {"Mg": 4.4, "In": 29.7, "F": 15.0}}, "structure": {"cell": {"a": 9.688, "b": 3.886, "c": 8.736, "beta": 105.75}, "sites": [["Mg", "4i", 0.1296, 0, 0.4344], ["In", "4i", 0.3538, 0, 0.15], ["F", "4i", 0.0815, 0, 0.6466], ["F", "4i", 0.1574, 0, 0.2267], ["F", "4i", 0.3429, 0, 0.5394]], "relaxed_in": "r²SCAN+rVV10", "starting_structure": "a calculated one from the Alexandria database"}, "ground_state": {"method": "r²SCAN+rVV10", "program": "our DFT code", "energy_above_hull_meV_per_atom": 94, "magnetic_order": "none"}, "run_times": {"this_property": ["Our DFT code, r²SCAN+rVV10 single point with Bader charges (10 atoms, 240 k-points): 19 s on 4 vCPUs (AMD EPYC)."]}}